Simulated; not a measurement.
{"formula": "CsNi(CN)2Cl", "space_group": "I4/mmm", "property": "orbital make-up of the electronic states", "method": {"name": "r²SCAN, with Löwdin's projections of the states", "program": "our DFT code", "known_error": "In our tests on 61 crystals, our DFT code and VASP agreed within 0.05 eV on a centre and 1 point on a share nine times in ten, but another choice of orbitals often changes a share by 10 to 60% of itself, and typically moves a centre by 0.1 eV, or by 0.3 for an early metal's d and 0.7 for a metal's p."}, "notes": ["Our DFT code projects the states on free atoms' orbitals, made orthogonal by Löwdin's method, and our own script averages over energy, so counts and shares are approximate.", "A shell's centre is the mean energy of the middle 80% of its filled states, over all its element's atoms, and its marks are the means around their 10% and 90% points. Its count includes its share of the bonds, so a formally empty shell has one too.", "What a shell has below the lowest energy that is counted, as in the 2s bands of N, O and F, is left out, so its count can be short.", "Energies are from the valence-band top, and states are counted down to −12 eV, or −17 for Cs 5p. A shell may have gaps between its marks, so its centre is a mean and needn't be a level. Weight in a distant band can pull a mark far out, and the centre too.", "The shares of the highest filled and the lowest empty state are means over any states that are degenerate with them. Those within 0.3 eV can differ, since a flatter band nearby can outweigh that state.", "The rest of the states lies in shells that aren't named, such as most elements' outer s, or in no orbital, as between the atoms. Most metals' empty p shells aren't projected on, so their neighbours' counts and shares take in part of that weight.", "The empty d shell of Cs isn't projected on, so the other atoms' shares take in part of that weight.", "These states are calculated without spin–orbit coupling, which would split Cs 5p.", "The remaining notes are on the crystal's structure and ground state.", "r²SCAN can choose the wrong magnetic order, or give one to a crystal that really has none."], "caution": "The crystal's structure or ground state is in some doubt; see the notes after the results.", "structure": {"cell": {"a": 7.095, "c": 11.077}, "sites": [["Cs", "4d", 0, 0.5, 0.25], ["Ni", "2a", 0, 0, 0], ["Ni", "2b", 0, 0, 0.5], ["C", "8h", 0.1825, 0.1825, 0], ["N", "8h", 0.2983, 0.2983, 0], ["Cl", "4e", 0, 0, 0.2771]], "relaxed_in": "r²SCAN", "starting_structure": "a calculated one from the Open Quantum Materials Database"}, "values": {"filled_shells": {"Cs 5p": {"electrons_per_atom": 6.0, "centre_eV": -7.53, "lower_mark_eV": -7.7, "upper_mark_eV": -7.1}, "Ni 3d": {"electrons_per_atom": 8.4, "centre_eV": -2.05, "lower_mark_eV": -5.4, "upper_mark_eV": -0.7}, "C 2p": {"electrons_per_atom": 2.5, "centre_eV": -4.57, "lower_mark_eV": -7.5, "upper_mark_eV": -2.7}, "N 2p": {"electrons_per_atom": 3.7, "centre_eV": -4.53, "lower_mark_eV": -7.5, "upper_mark_eV": -2.2}, "Cl 3p": {"electrons_per_atom": 5.7, "centre_eV": -1.92, "lower_mark_eV": -3.4, "upper_mark_eV": -1.1}}, "shares_within_0.3_eV_of_the_valence_band_top_percent": {"Ni 3d": 67, "Cl 3p": 21, "C 2p": 2, "N 2p": 2, "the rest": 7}, "shares_within_0.3_eV_of_the_conduction_band_bottom_percent": {"Ni 3d": 70, "Cl 3p": 13, "N 2p": 6, "C 2p": 4, "the rest": 7}, "shares_of_the_highest_filled_state_percent": {"Ni 3d": 60, "Cl 3p": 28, "N 2p": 3, "C 2p": 2, "the rest": 7}, "shares_of_the_lowest_empty_state_percent": {"Ni 3d": 64, "Cl 3p": 11, "N 2p": 9, "C 2p": 8, "the rest": 8}}, "ground_state": {"method": "r²SCAN", "program": "our DFT code", "energy_above_hull_meV_per_atom": 149, "magnetic_order": "antiferromagnetic"}, "notes_on_the_results": {"notes": ["The highest energy at which Cs 5p holds most of the states is −7.36 eV, with no empty range between that and the next filled states.", "The remaining notes are on the crystal's structure and ground state.", "Without a U, the gap in r²SCAN of a compound with moments on an open d shell can be several times too narrow."]}, "run_times": {"this_property": ["Our DFT code, r²SCAN single point with density of states (28 atoms, 5×5×5 k-mesh, 10×10×10 k-mesh for the density of states, spin-polarised): 3.0 min on 16 vCPUs (AMD EPYC)."]}}